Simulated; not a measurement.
{"property": "binding energies and charge levels of a defect pair", "host": "monoclinic ZrO₂", "formula": "ZrO2", "space_group": "P2_1/c", "defect": "an interstitial H next to an interstitial H", "symbol": "H_i–H_i", "method": "The defects' values and the gaps are calculated by DFT, and not measured. The main ones are the hybrid HSE06's, with PBE0's and r²SCAN's beside them where those were obtained. The program is the DFT code, a plane-wave PAW code, at 420 eV, with one mean-value k-point in each supercell. In every functional the cell is held at r²SCAN's lattice, and the host's sites and the distances between them are r²SCAN's. At each charge r²SCAN relaxed many starts in the small cell (sites, bonds made or broken, spins and random moves), and the best of those in the main cell. HSE06 then relaxed the best few at the charges that might be stable, with further starts where a carrier might settle on one atom. PBE0, whose gap is wider, relaxed HSE06's lowest states again. Charged cells have Kumagai and Oba's correction (Phys. Rev. B 89, 195205), by our own code, with the static permittivity. Band edges are the perfect crystal's in the same functional, a hybrid's from a coarse mesh plus r²SCAN's change to a fine one, and they aren't shifted to the measured gap. As a check of the size, r²SCAN's lowest structures were relaxed again in the large cell. There is no spin–orbit coupling, dispersion term or vibrational energy. Each run's spin is collinear and fixed. Open shells with no net spin were tried only on dangling bonds in a covalent crystal, or where some moments had turned over by themselves. Holes on separate anions were mostly tried only with parallel spins, so their net spin is undecided.", "known_error": "Against 60 measured levels of pairs, most of them in Si and none a deep one in an oxide, this method's HSE06 missed by 0.09 eV on average and by at most 0.42, so close levels or spins may be in the wrong order, and 14 of the 60 came out metastable or at or beyond a band's edge. Against 18 measured binding energies HSE06 missed by 0.21 eV on average and by at most 0.74, nearly always binding too strongly. Other functionals' values weren't checked against measurements. Levels in wide-gap oxides and nitrides are probably less sure, since they move with the share of exact exchange. The large cell moved about 95% of r²SCAN's levels and bindings by 0.09 eV or less, though it tends to move a layered host's further. Searching 61 defects again, with three times the random moves, found a lower state in HSE06 for 5 of them, by 0.2 to 0.5 eV, and at 7 of 183 stable charges.", "definitions": "The two parts are nearest neighbours of their kinds of site, and an interstitial lies beside its partner or on an atom beside it. A binding energy is the separate parts' energy less the pair's, so it's positive where they attract. At a fixed charge the parts share it in the cheapest way that their counted states allow, which may leave a hole (h⁺) or an electron (e⁻) to the crystal. At a given Fermi level each has its own stable charge, and electrons come and go at that level. A neutral defect is the lowest of its neutral state and its charged ones with their carriers given to the crystal, at the band's edge or self-trapped. Each charge has the lowest sites, shape and spin that were found for it, so a level may join states on unlike sites. Levels are thermodynamic. Stable charges, structures and unlabelled values are HSE06's. A level at or just beyond an edge is of a localised state, and may lie inside the real gap, above all where HSE06's is too narrow. Another functional's values are for the same charges, from its own valence band, and may lie outside its own gap. They're left out where no such state was obtained in it, or its lowest isn't counted. A state isn't counted if a carrier has over 30% of its weight spread on the far half of the atoms, so shallow, hydrogen-like levels are missing, and such a donor or acceptor shows as charged across the gap. Nor is one in which the host breaks down at an extreme charge, by joining its anions with more holes than the parts bring or by further atoms leaving their sites, though most that have a milder charge's shape do count, as do most pairs with v_O at +2. Such states weren't searched in full. A state's energy is its cell's less the perfect cell's, with its electrons exchanged at the valence band's top and no reservoir for its atoms. Its nearest atoms are in Å from its middle. An atom's moment is the spin in its share of the cell, which can be a neighbour's dangling bond's. A small v is a vacancy.", "band_gap_eV": {"HSE06": 5.21, "PBE0": 5.97, "r2SCAN": 4.16}, "binding_energies": {"at_fixed_charge": [{"reaction": "H_i(+1) + H_i(+1) → H_i–H_i(+2)", "binding_eV": {"HSE06": -0.12, "PBE0": -0.12, "r2SCAN": -0.12, "r2SCAN_in_the_large_cell": -0.11}}, {"reaction": "H_i(-1) + H_i(+1) → H_i–H_i(0)", "binding_eV": {"HSE06": 0.87, "PBE0": 0.88, "r2SCAN": 0.92, "r2SCAN_in_the_large_cell": 0.93}}, {"reaction": "H_i(-1) + H_i(-1) → H_i–H_i(-2)", "binding_eV": {"HSE06": -0.08, "PBE0": -0.07, "r2SCAN": -0.07, "r2SCAN_in_the_large_cell": -0.08}}], "by_fermi_level_in_HSE06": [{"fermi_level": "the host's own trapped hole's", "reaction": "H_i(+1) + H_i(+1) → H_i–H_i(+2)", "binding_eV": {"HSE06": -0.12}}, {"fermi_level": "mid-gap", "reaction": "H_i(+1) + H_i(+1) → H_i–H_i(+2)", "binding_eV": {"HSE06": -0.12}}, {"fermi_level": "the conduction band's bottom", "reaction": "H_i(-1) + H_i(-1) → H_i–H_i(-2)", "binding_eV": {"HSE06": -0.08}}], "between_neutral_defects_in_HSE06": {"binding_eV": {"HSE06": 2.9}, "with_their_carriers_in_the_crystal": []}}, "stable_charges_in_HSE06": [2, 0, -2], "charge_transition_levels": [{"transition": "(+2/0)", "above_valence_band_eV": {"HSE06": 3.5, "PBE0": 3.89, "r2SCAN": 2.71, "r2SCAN_in_the_large_cell": 2.71}, "below_conduction_band_in_HSE06_eV": 1.71}, {"transition": "(0/-2)", "above_valence_band_eV": {"HSE06": 4.48, "PBE0": 4.86, "r2SCAN": 3.73, "r2SCAN_in_the_large_cell": 3.73}, "below_conduction_band_in_HSE06_eV": 0.73}], "levels_of_metastable_charges_between": [{"transition": "(+2/+1)", "above_valence_band_eV": {"HSE06": 4.88}, "below_conduction_band_in_HSE06_eV": 0.32}, {"transition": "(+1/0)", "above_valence_band_eV": {"HSE06": 2.12}, "below_conduction_band_in_HSE06_eV": 3.09}, {"transition": "(-1/-2)", "above_valence_band_eV": {"HSE06": 3.37, "r2SCAN": 2.66}, "below_conduction_band_in_HSE06_eV": 1.84}], "parts_alone": {"H_i": {"stable_charges_in_HSE06": [1, -1], "charge_transition_levels": [{"transition": "(+1/-1)", "above_valence_band_eV": {"HSE06": 4.0, "PBE0": 4.39, "r2SCAN": 3.23, "r2SCAN_in_the_large_cell": 3.23}, "below_conduction_band_in_HSE06_eV": 1.21}], "levels_of_metastable_charges_between": [{"transition": "(+1/0)", "above_valence_band_eV": {"HSE06": 5.01}, "below_conduction_band_in_HSE06_eV": 0.2}, {"transition": "(0/-1)", "above_valence_band_eV": {"HSE06": 2.99}, "below_conduction_band_in_HSE06_eV": 2.22}]}}, "states": [{"method": "HSE06", "charge": 2, "stable_for_fermi_levels_eV": [0.0, 3.5], "net_spin_μB": 0, "structure": "One H lies between the sites, with 1 O at 0.97 Å. One H lies between the sites, with 1 O at 0.97 Å. Those two atoms are 2.62 Å apart.", "energy_eV": {"HSE06": -37.144}, "of_which_Kumagai_Oba_correction_eV": 0.354, "nearest_atoms": ["H -0.50 0.04 -1.21", "H 0.50 -0.04 1.21", "O 0.11 0.72 1.68", "O -0.11 -0.72 -1.68", "O -0.50 -1.69 0.81", "O 0.50 1.69 -0.81", "O 1.89 -1.33 2.50", "O -1.89 1.33 -2.50", "Zr -1.85 -0.29 1.55", "Zr 1.85 0.29 -1.55", "O 2.34 -1.22 -0.12", "O -2.34 1.22 0.12", "Zr -0.82 -0.18 -3.79", "Zr 0.82 0.18 3.79", "Zr -1.32 -2.49 -1.05", "Zr 1.32 2.49 1.05", "O -2.31 -1.36 -2.73", "O 2.31 1.36 2.73", "O -0.94 -0.88 3.42", "O 0.94 0.88 -3.42", "Zr 1.23 -2.84 1.10", "Zr -1.23 2.84 -1.10", "O -2.85 -1.30 -0.09", "O 2.85 1.30 0.10"], "next_state_found": {"method": "HSE06", "higher_by_eV": {"HSE06": 0.04}, "net_spin_μB": 0, "structure": "One H lies between the sites, with 1 O at 0.97 Å. One H lies between the sites, with 1 O at 0.97 Å. Those two atoms are 3.69 Å apart."}}, {"method": "HSE06", "charge": 1, "stable_for_fermi_levels_eV": null, "net_spin_μB": 1, "structure": "One H lies between the sites, with 1 O at 0.97 Å. One H lies between the sites, with 1 O at 0.97 Å. Those two atoms are 2.57 Å apart. Its largest moments, in μB, are 0.35 on Zr.", "energy_eV": {"HSE06": -32.26}, "of_which_Kumagai_Oba_correction_eV": 0.115}, {"method": "HSE06", "charge": 0, "stable_for_fermi_levels_eV": [3.5, 4.48], "net_spin_μB": 0, "structure": "One H lies between the sites, with 1 H at 0.74 Å, 3 O at 1.91 to 2.21 Å and 1 Zr at 2.10 Å. One H lies between the sites, with 1 H at 0.74 Å, 2 O at 1.89 to 1.99 Å and 1 Zr at 2.05 Å. Those two atoms are 0.74 Å apart.", "energy_eV": {"HSE06": -30.14}, "of_which_Kumagai_Oba_correction_eV": 0, "nearest_atoms": ["H 0.08 0.36 0.02", "H -0.08 -0.36 -0.02", "O -0.04 -1.96 -1.04", "O -1.10 1.70 0.69", "O 1.84 1.24 -0.30", "O -0.61 -1.09 1.75", "Zr 1.09 -0.30 -1.70", "O -0.62 0.85 -2.02", "Zr 0.66 -2.52 0.95", "O 2.22 -1.35 -0.03", "Zr -2.27 0.13 1.41", "Zr 0.67 2.78 0.96", "O 1.33 1.24 2.32", "O -2.91 -1.36 -0.02", "Zr -1.82 2.32 -1.24"], "next_state_found": {"method": "HSE06", "higher_by_eV": {"HSE06": 0.42}, "net_spin_μB": 0, "structure": "One H lies between the sites, with 3 Zr at 1.97 to 2.30 Å and 4 O at 2.14 to 2.32 Å. One H lies between the sites, with 1 O at 0.96 Å. Those two atoms are 3.01 Å apart."}}, {"method": "HSE06", "charge": -1, "stable_for_fermi_levels_eV": null, "net_spin_μB": 1, "structure": "One H lies between the sites, with 1 O at 0.97 Å. One H lies between the sites, with 2 Zr at 1.92 to 2.07 Å and 3 O at 2.17 to 2.28 Å. Those two atoms are 3.10 Å apart. Its largest moments, in μB, are 0.39 on Zr.", "energy_eV": {"HSE06": -24.556}, "of_which_Kumagai_Oba_correction_eV": 0.032}, {"method": "HSE06", "charge": -2, "stable_for_fermi_levels_eV": [4.48, 5.21], "net_spin_μB": 0, "structure": "One H lies between the sites, with 2 Zr at 1.99 to 2.00 Å and 4 O at 2.17 to 2.25 Å. One H lies between the sites, with 2 Zr at 2.00 to 2.01 Å and 4 O at 2.15 to 2.27 Å. Those two atoms are 4.91 Å apart.", "energy_eV": {"HSE06": -21.19}, "of_which_Kumagai_Oba_correction_eV": 0.227, "nearest_atoms": ["H 0.97 -1.31 1.83", "H -0.97 1.31 -1.83", "Zr 1.48 -1.40 -0.09", "Zr -0.96 3.24 -2.32", "Zr 1.01 0.63 2.35", "Zr -1.43 1.24 0.12", "O -2.80 2.35 -1.36", "O 0.41 2.06 -3.31", "O -0.35 -0.55 3.37", "O 2.84 -0.28 1.42", "O -2.18 -0.36 -1.13", "O 2.24 -2.99 1.20", "O 0.38 0.29 0.37", "O -0.33 2.91 -0.36", "Zr -3.19 0.78 -2.77", "Zr 3.26 -1.84 2.84", "O -0.65 -3.33 2.15", "O -2.10 2.27 -4.01", "O -1.65 -0.37 -3.78", "O 0.72 -0.73 -2.08", "O 1.71 -2.96 3.84", "O 2.16 -0.33 4.07", "O -0.23 -2.50 -0.45"], "next_state_found": {"method": "HSE06", "higher_by_eV": {"HSE06": 0.07}, "net_spin_μB": 0, "structure": "One H lies between the sites, with 3 Zr at 1.97 to 2.19 Å and 4 O at 2.09 to 2.34 Å. One H lies between the sites, with 2 Zr at 2.01 to 2.02 Å and 4 O at 2.15 to 2.25 Å. Those two atoms are 4.25 Å apart."}}], "search": {"charges_tried": [-4, -3, -2, -1, 0, 1, 2], "r2SCAN_relaxations_in_the_small_cell": 330, "r2SCAN_relaxations_in_the_main_cell": 38, "HSE06_relaxations": 20}, "host_crystal": {"lattice": "relaxed in r²SCAN", "primitive_cell_Å": ["5.1540 0.0000 -0.0098", "0.0000 5.2256 0.0000", "-0.8618 0.0000 5.2606"], "atoms_Å": ["Zr 0.9036 0.2201 1.5249", "Zr 3.3885 5.0055 3.7259", "Zr 3.8195 2.8328 1.0956", "Zr 0.4727 2.3927 4.1552", "O -0.1904 3.8812 2.7459", "O 4.4826 1.3444 2.5049", "O 4.0516 1.2684 5.1352", "O 0.2405 3.9572 0.1156", "O 1.6574 0.8734 3.4432", "O 2.6348 4.3522 1.8076", "O 2.2039 3.4861 4.4379", "O 2.0883 1.7394 0.8129"], "static_permittivity_in_r2SCAN_xx_yy_zz": [22.5, 21.0, 16.8], "supercells": {"small": {"atoms": 72, "nearest_image_Å": 9.6}, "main": {"atoms": 144, "nearest_image_Å": 12.5, "matrix": [[-1, -2, -1], [1, -2, 1], [-2, 1, 1]], "k_point": [0.23, -0.23, 0.208]}, "large": {"atoms": 288, "nearest_image_Å": 16}}}, "notes_on_the_results": {"notes_with_values_in_HSE06_unless_they_name_another_method": ["In HSE06 the host traps a hole by itself, 0.17 eV from the band's edge, so a further one that a defect holds no more than 0.05 eV deeper isn't counted."]}, "run_times": ["search of many r²SCAN relaxations, four at a time, in the small cell, 9 runs (73 to 74 atoms): 563 to 1,254 s each on 16 vCPUs (AMD EPYC).", "r²SCAN relaxation, in the main cell, 39 runs: 39 to 514 s each on 8 vCPUs (AMD EPYC, Intel Xeon).", "HSE06 band edges, in the primitive cell (12 atoms): 15 s on 32 vCPUs (AMD EPYC).", "r²SCAN band edges, in the primitive cell, 2 runs (12 atoms): 4 to 33 s each on 32 vCPUs (AMD EPYC).", "HSE06 relaxation, in the main cell, 21 runs: 6 to 23 s each on one H100.", "r²SCAN relaxation, in the large cell, 4 runs: 4 to 6 s each on one H100.", "PBE0 relaxation, in the main cell, 4 runs: 5 to 7 s each on one H100.", "PBE0 band edges, in the primitive cell (12 atoms): 13 s on 32 vCPUs (AMD EPYC)."]}